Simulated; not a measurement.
{"formula": "Mo15N16", "space_group": "Cm", "property": "relaxed structure and formation energy", "method": {"name": "r²SCAN", "program": "dft", "known_error": "On compounds other than oxides and halides in our tests, it missed measured formation enthalpies by 0.06 eV per atom and volumes by 1.6% on average. Its competing phases and elements may have used any of our builds. Put on one zero, their energies agreed within 0.13 meV per atom in nine of ten, but about one magnetic run in fifty ended in another state."}, "notes": ["The hull is built from a list of measured and predicted phases of these elements, in the same method. Most of those were relaxed by a learned potential and then loosely by DFT, which in a few left the potential's cell as it was.", "In our tests the cohesive energies of 22 transition metals missed by 0.4 eV per atom on average, and a compound carries its elements' errors in proportion.", "The states at the Fermi level are averaged over about 0.1 eV.", "A label such as Mo1 counts that element's sites, in the structure's order.", "The formation energy is relative to bcc Mo and N₂ molecules."], "structure": {"cell": {"a": 9.996, "b": 11.422, "c": 7.471, "beta": 131.95}, "sites": [["Mo", "2a", 0, 0, 0], ["Mo", "2a", 0.2393, 0, 0.5288], ["Mo", "2a", 0.5314, 0, 0.0478], ["Mo", "4b", 0.0129, 0.1293, 0.5221], ["Mo", "4b", 0.0169, 0.3685, 0.5208], ["Mo", "4b", 0.0196, 0.2462, 0.025], ["Mo", "4b", 0.2386, 0.1207, 0.0237], ["Mo", "4b", 0.2394, 0.3791, 0.02], ["Mo", "4b", 0.2403, 0.2486, 0.5243], ["N", "2a", 0.0433, 0, 0.761], ["N", "2a", 0.4536, 0, 0.2621], ["N", "2a", 0.5339, 0, 0.7536], ["N", "2a", 0.9542, 0, 0.2618], ["N", "4b", 0.0355, 0.2506, 0.7574], ["N", "4b", 0.2153, 0.371, 0.2828], ["N", "4b", 0.2206, 0.1238, 0.2909], ["N", "4b", 0.2955, 0.3764, 0.7765], ["N", "4b", 0.3034, 0.1258, 0.7933], ["N", "4b", 0.4531, 0.2513, 0.2535]], "relaxed_in": "r²SCAN", "before_relaxation": {"source": "a calculated one from the Materials Project", "space_group": "Cc", "cell": {"a": 11.285, "b": 11.475, "c": 9.96, "beta": 90.03}, "sites": [["Mo", "4a", 0, 0.0041, 0], ["Mo", "4a", 0.0004, 0.4946, 0.4981], ["Mo", "4a", 0.0006, 0.126, 0.2305], ["Mo", "4a", 0.0009, 0.2548, 0.4999], ["Mo", "4a", 0.0011, 0.3734, 0.7356], ["Mo", "4a", 0.003, 0.1259, 0.7416], ["Mo", "4a", 0.0028, 0.3746, 0.2408], ["Mo", "4a", 0.2387, 0.2559, 0.9891], ["Mo", "4a", 0.2507, 0.0059, 0.4867], ["Mo", "4a", 0.2509, 0.1239, 0.2514], ["Mo", "4a", 0.2513, 0.3746, 0.7533], ["Mo", "4a", 0.2508, 0.4924, 0.9873], ["Mo", "4a", 0.2522, 0.3755, 0.244], ["Mo", "4a", 0.253, 0.1257, 0.7451], ["Mo", "4a", 0.2621, 0.2434, 0.4862], ["N", "4a", 0.1229, 0.0002, 0.8267], ["N", "4a", 0.123, 0.2491, 0.8256], ["N", "4a", 0.1228, 0.3748, 0.0779], ["N", "4a", 0.1226, 0.4999, 0.8269], ["N", "4a", 0.1245, 0.25, 0.3265], ["N", "4a", 0.127, 0.1254, 0.577], ["N", "4a", 0.1278, 0.1261, 0.0751], ["N", "4a", 0.1335, 0.3751, 0.5769], ["N", "4a", 0.3731, 0.2503, 0.161], ["N", "4a", 0.373, 0.4993, 0.6595], ["N", "4a", 0.374, 0.0009, 0.6585], ["N", "4a", 0.3745, 0.1266, 0.91], ["N", "4a", 0.3747, 0.2513, 0.659], ["N", "4a", 0.376, 0.3767, 0.4107], ["N", "4a", 0.3819, 0.3739, 0.909], ["N", "4a", 0.3825, 0.1233, 0.4086]]}}, "values": {"formation_energy_eV_per_atom": -0.503, "energy_above_hull_meV_per_atom": 60, "cohesive_energy_eV_per_atom": 5.7, "band_gap_eV": 0.0, "states_at_fermi_level_per_eV_per_atom": 0.31, "unenhanced_sommerfeld_coefficient_mJ_per_K2_per_mol_of_atoms": 0.72, "density_g_per_cm3": 8.71, "volume_Å3_per_atom": 10.23, "magnetic_order": "none", "dimensions_of_bonding": 3, "is_polar": true, "nearest_neighbours_Å": {"Mo–N": 2.07}, "neighbours": {"Mo1, Mo3 and Mo4": "6 N at 2.08 to 2.29 Å and 7 Mo at 2.62 to 3.13 Å [MoN₆ octahedron, angles 77 to 104°]", "Mo2, Mo6, Mo7 and Mo8": "6 N at 2.11 to 2.23 Å and 8 Mo at 2.62 to 3.19 Å [MoN₆ octahedron, angles 81 to 106°]", "Mo5 and Mo9": "6 N at 2.07 to 2.22 Å and 7 Mo at 2.61 to 3.19 Å [MoN₆ octahedron, angles 81 to 105°]", "N1, N6 and N8": "5 Mo at 2.07 to 2.23 Å", "N2": "5 Mo (2 at 2.14, 2 at 2.18 and 1 at 2.20 Å)", "N3, N4, N7, N9 and N10": "6 Mo at 2.12 to 2.29 Å", "N5": "6 Mo at 2.11 to 2.21 Å"}, "lowest_mixture_of_other_formulas": [{"formula": "Mo5N6", "space_group": "P6_3/mcm", "share_of_atoms": 0.946, "formation_energy_eV_per_atom": -0.595, "structure_is_by_analogy": true}, {"formula": "Mo", "share_of_atoms": 0.054}], "energy_above_that_mixture_meV_per_atom": 60}, "notes_on_the_results": {"notes": ["DFT reaches this structure both by itself and after a learned potential has taken the relaxation's first steps. No distortion of lower symmetry was looked for, except any that an order of spins or orbitals brings, so the crystal may be unstable against one.", "The crystal's relaxation began in space group Cc with 62 atoms in the primitive cell, and ended within 0.03 Å of the higher symmetry of space group Cm.", "Through its 6 N, each Mo shares faces with 1 to 2 Mo, edges with 5 to 6 Mo, and corners with 10 to 12 Mo (Mo–N–Mo 128 to 141°).", "No other structure of this formula was found to lie lower.", "No lower state came from starting with parallel or opposed spins."]}, "run_times": {"relaxation_and_ground_state": ["The learned potential PET-MAD, first guess at the structure, which DFT may not use (62 atoms): 17 s on 4 vCPUs (AMD EPYC).", "r²SCAN single point, 18 runs: from 58 s (31 atoms, 3×3×3 k-mesh, spin-polarised) to 5.1 min (62 atoms, 63 k-points, spin-polarised, light settings) on 4 vCPUs, summing to 46 min.", "r²SCAN single point, 11 runs: from 16 s (31 atoms, 120 k-points, light settings) to 2.6 min (124 atoms, 36 k-points, spin-polarised, light settings) on 16 vCPUs (AMD EPYC), summing to 13 min.", "r²SCAN single point, 2 runs (31 atoms): 4 s (5×5×5 k-mesh, spin-polarised, light settings) and 6 s (660 k-points) on one H100 GPU.", "r²SCAN relaxation, 2 runs (62 atoms): 3.1 min (72 k-points, 10 steps) and 6.0 min (360 k-points, 4 steps) on 16 vCPUs (AMD EPYC).", "r²SCAN relaxation, 2 runs: 2.3 min (31 atoms, 5×5×5 k-mesh, 5 steps) and 2.6 min (62 atoms, 30 k-points, 9 steps) on 4 vCPUs (Intel Xeon 6975P-C).", "r²SCAN single point (62 atoms, 60 k-points, spin-polarised, light settings): 26 min on 4 vCPUs (Intel Xeon 6975P-C).", "r²SCAN single point with band energies (31 atoms, 144 k-points, bands at 215 k-points): 1.8 min on 16 vCPUs (AMD EPYC).", "Together these used 12 vCPU-hours and 9 s of an H100."]}}